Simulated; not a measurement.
{"material": "amorphous SiO₂/largely crystalline HfO₂ with an oxide layer of 50% Mg and 50% Sc, at 10.9×10¹⁴ cations/cm²", "family": "thinner and thicker dipole layers between amorphous silica and largely crystalline hafnia", "design": {"dopant": "Sc", "codopant": "Mg", "share": 50, "cations": 12}, "added_cations_1e14_per_cm2": {"Mg": 5.44, "Sc": 5.44}, "method": "Learned potentials made this structure. NEP89 quenched the two films, and PET-MAD relaxed them, and then, with every mass set to 25 u, melted the middle of the stack at 5000 K, held it at 3200 K for 4.5 ps, cooled it to 1400 K in 9 ps and then to 100 K, and relaxed it. r²SCAN at 500 eV (PAW, Γ point, dipole correction) then relaxed it for up to 12 steps, towards 0.12 eV/Å. Atoms tagged 0 stayed where the potentials put them, and those tagged 2 moved as one body. The undoped stacks' and crystalline oxides' values were calculated beforehand in the DFT code, with the same PAW files. A threshold shift is the vacuum step of a blank, which is the same stack with a layer of HfO₂, less this stack's. The blank's layer has as many cations as this one. What HSE06 adds to the blank is taken from a blank with eight. No cell was tested for whether bonds still join the silica to the hafnia.", "check_against_measurements": "At this dose the method failed its check. With La, Al and Y, mean shifts from the blank were 0.37 V off, where predicting no shift gives 0.29, though the three came out in the measured order. From the stack with no layer, which wasn't the check's zero, they were 0.20 V off. The measured values were interpolated or scaled from other doses, and the other elements and quantities are unchecked at this one. Measured with Mg alone, in other stacks: −0.2 V (Ritzenthaler et al., ICICDT 2015) and −0.5 V (Sato et al., VLSI Symposium 2008), both at unknown doses. Measured with Sc alone, in other stacks: −0.05 V for a whole film of its oxide, with fixed charge taken out (Adachi et al., ECS Transactions 11(4), 157, 2007).", "limits": "There is no silicon channel, gate metal or fixed charge, and the layer was put at the interface by hand. The potentials have no explicit long-range electrostatics. PET-MAD's energies favour large dipoles more than r²SCAN's do, so it probably exaggerates differences between layers. The slab's free faces can set its gap. The melt's height is fixed by an assumed volume for each oxide, which the added thickness mostly repeats.", "note": "This is one small glass. Its step scatters from glass to glass by 0.6 to 1.2 V, depending on the layer, so only the mean of many is a prediction. A state's shares are as the DFT code divides it among the atoms, and another division would give other shares.", "zero_of_the_shifts": "The blank only adds HfO₂ to HfO₂, which should shift nothing, yet its vacuum step lies 0.41 ± 0.05 V from that of the stack with no layer, for an unknown cause. So the zero of these shifts is unsure by about that much, and those from the blank were mostly more negative than the measured ones.", "threshold_shift_of_all_cells_V": {"mean": -0.558, "standard_error": 0.078, "cells": 127, "mean_from_the_stack_with_no_layer": -0.146}, "r2SCAN": {"vacuum_step_hafnia_less_silica_eV": -1.35, "slab_gap_eV": 3.941, "highest_filled_state_shares": {"O": 0.93, "Si": 0.0, "Hf": 0.04, "Sc": 0.01, "Mg": 0.01}, "lowest_empty_state_shares": {"O": 0.35, "Si": 0.01, "Hf": 0.12, "Sc": 0.5, "Mg": 0.01}, "threshold_shift_V": -0.675, "largest_force_left_eV_per_angstrom": 0.05, "dopants": {"Mg": {"effective_coordination_number": 4.5, "oxygen_bond_angstrom": 2.04, "share_of_its_oxygens_on_Si": 0.67, "share_of_its_oxygens_on_Hf": 0.24}, "Sc": {"effective_coordination_number": 4.64, "oxygen_bond_angstrom": 2.053, "share_of_its_oxygens_on_Si": 0.57, "share_of_its_oxygens_on_Hf": 0.39}}, "Si_O_Si_bridges": 38, "oxygens_on_one_Si": 20, "O_O_bonds": 0}, "structure_from_the_learned_potentials": {"cell_angstrom": [10.5, 10.5, 29.0], "elements": "O Si Si Si O O O Si O O O O O O O Si O O Si Si O O Si O O Si O O Si O Si O Si O Si O O O Si O O O O O Si Si O O O Si O O O O Si O O Si O O O O O Si O Si O Si Si Si O O O O O Hf O Hf O O Hf Hf Hf Hf Hf O O O Hf O O O O Hf O Hf O O O O O O O O O O O O O Hf O Hf Hf O Hf Hf O O O O Hf Hf O O O Hf O O Hf O Hf Hf Hf O O O Hf O O O O Hf O O Sc O O Mg Sc O O O Mg O O Sc O Mg O Mg O O Sc O Mg Mg Sc O Sc O O", "tags": "111010100110101011000100100011101000011111101111011010101000010100111010111121111111212121222221221212221222122122211111211122211122221122122121111111111111111111111111111", "positions_angstrom": [[1.552, 5.795, 12.219], [6.652, 8.438, 10.351], [4.123, 8.523, 11.944], [6.634, 8.382, 7.377], [1.851, 1.023, 13.696], [3.826, 2.789, 8.692], [7.858, 9.018, 11.279], [9.465, 2.589, 8.144], [0.504, 2.255, 7.681], [10.262, 8.769, 12.642], [2.899, 9.592, 12.058], [0.215, 10.23, 7.638], [5.278, 9.064, 10.954], [9.564, 5.928, 5.957], [8.093, 2.47, 13.345], [0.152, 10.073, 6.003], [5.135, 4.212, 10.812], [6.535, 6.783, 10.406], [8.408, 1.641, 5.708], [4.251, 2.934, 7.152], [5.741, 6.997, 7.378], [0.79, 3.118, 15.093], [5.97, 5.375, 7.299], [7.142, 5.053, 6.236], [9.641, 0.545, 11.584], [5.689, 0.572, 5.97], [8.088, 7.968, 6.833], [10.138, 7.206, 8.268], [10.417, 1.74, 10.8], [3.715, 7.052, 11.446], [6.48, 5.132, 10.34], [8.391, 1.663, 7.342], [3.713, 3.682, 10.09], [6.766, 9.087, 8.819], [2.854, 0.858, 6.015], [1.548, 0.157, 5.343], [4.211, 0.313, 5.3], [1.136, 1.047, 9.895], [10.495, 7.452, 9.786], [5.008, 5.935, 14.089], [7.483, 4.401, 11.379], [10.138, 9.016, 10.041], [3.022, 2.747, 11.174], [4.683, 4.481, 6.853], [9.422, 9.451, 11.414], [5.022, 7.449, 14.668], [6.515, 7.802, 15.251], [9.339, 2.354, 9.732], [3.076, 2.492, 6.09], [4.49, 4.55, 14.824], [1.589, 7.286, 10.003], [6.43, 4.784, 8.735], [9.688, 6.514, 10.82], [9.149, 4.119, 7.748], [7.998, 7.05, 15.08], [2.651, 0.53, 7.626], [4.725, 8.457, 13.451], [9.586, 7.378, 6.734], [9.504, 0.503, 5.309], [8.792, 3.213, 5.309], [6.974, 1.133, 5.119], [2.858, 5.044, 9.917], [6.045, 9.573, 6.464], [0.998, 1.536, 15.007], [5.433, 1.809, 7.006], [8.686, 4.574, 6.254], [0.275, 2.9, 11.846], [8.451, 1.641, 14.704], [2.407, 6.245, 10.927], [1.196, 0.878, 8.259], [7.228, 0.567, 14.904], [10.424, 8.464, 5.837], [8.329, 2.625, 20.164], [10.27, 5.164, 17.743], [4.833, 4.87, 16.405], [8.375, 6.674, 18.411], [10.143, 1.199, 22.066], [3.106, 4.011, 19.729], [4.87, 7.842, 20.023], [3.26, 0.013, 18.211], [4.849, 1.299, 18.704], [10.118, 3.831, 19.694], [10.253, 9.225, 19.734], [6.592, 9.159, 19.717], [6.643, 4.978, 23.454], [1.377, 2.6, 20.173], [4.895, 8.93, 23.819], [4.984, 2.599, 20.236], [4.895, 7.562, 22.348], [5.718, 3.393, 14.623], [3.139, 3.727, 21.868], [6.643, 6.445, 22.06], [10.147, 3.727, 21.871], [10.143, 4.976, 23.457], [3.141, 1.198, 22.063], [8.276, 1.292, 18.314], [4.89, 3.68, 23.819], [1.396, 8.926, 23.82], [8.428, 2.817, 15.922], [10.142, 6.446, 22.064], [8.487, 10.344, 19.721], [1.395, 3.68, 23.831], [1.392, 0.869, 23.881], [8.393, 0.873, 23.88], [4.878, 10.387, 20.135], [8.39, 6.124, 23.878], [6.65, 3.725, 21.871], [4.894, 0.871, 23.873], [1.254, 5.092, 20.009], [4.894, 2.312, 22.348], [6.651, 8.975, 21.865], [1.461, 1.241, 18.502], [1.392, 7.561, 22.346], [1.392, 6.123, 23.878], [8.394, 7.563, 22.346], [1.323, 6.5, 18.593], [6.556, 2.689, 18.093], [1.48, 10.414, 20.141], [8.842, 8.002, 16.071], [1.427, 7.8, 20.233], [10.143, 10.223, 23.451], [3.147, 9.153, 19.801], [6.405, 0.096, 18.125], [5.071, 1.484, 12.711], [3.145, 6.447, 22.064], [6.646, 10.226, 23.45], [10.145, 8.976, 21.864], [0.424, 10.054, 18.011], [6.664, 4.035, 19.769], [8.3, 7.811, 20.16], [1.392, 2.314, 22.355], [8.395, 2.316, 22.353], [3.142, 10.223, 23.45], [8.398, 3.681, 23.83], [8.335, 6.959, 13.55], [4.887, 5.074, 19.806], [3.142, 4.975, 23.455], [6.647, 1.197, 22.061], [6.783, 7.966, 18.058], [4.895, 6.123, 23.881], [8.397, 8.93, 23.822], [2.919, 9.392, 16.427], [3.142, 8.975, 21.863], [10.147, 7.685, 18.369], [6.718, 4.093, 16.465], [9.956, 0.902, 14.74], [6.714, 5.345, 18.103], [1.362, 9.574, 13.395], [5.399, 1.241, 14.618], [10.072, 4.916, 13.796], [8.043, 5.561, 15.83], [8.677, 0.089, 16.909], [7.144, 9.421, 16.488], [4.394, 0.035, 15.718], [8.5, 5.143, 19.799], [3.23, 1.147, 12.19], [10.138, 2.31, 18.276], [9.104, 3.836, 12.362], [4.063, 7.717, 15.932], [1.443, 4.056, 13.246], [3.164, 4.003, 14.202], [3.198, 2.543, 18.33], [9.867, 4.353, 15.75], [1.367, 8.998, 15.258], [10.161, 9.482, 16.268], [6.292, 3.115, 12.494], [10.108, 6.674, 12.72], [1.689, 0.967, 16.346], [4.782, 6.341, 18.158], [2.977, 5.416, 18.203], [2.753, 8.026, 18.08]]}, "structure_after_r2SCAN": {"cell_angstrom": [10.5, 10.5, 29.0], "elements": "O Si Si Si O O O Si O O O O O O O Si O O Si Si O O Si O O Si O O Si O Si O Si O Si O O O Si O O O O O Si Si O O O Si O O O O Si O O Si O O O O O Si O Si O Si Si Si O O O O O Hf O Hf O O Hf Hf Hf Hf Hf O O O Hf O O O O Hf O Hf O O O O O O O O O O O O O Hf O Hf Hf O Hf Hf O O O O Hf Hf O O O Hf O O Hf O Hf Hf Hf O O O Hf O O O O Hf O O Sc O O Mg Sc O O O Mg O O Sc O Mg O Mg O O Sc O Mg Mg Sc O Sc O O", "tags": "111010100110101011000100100011101000011111101111011010101000010100111010111121111111212121222221221212221222122122211111211122211122221122122121111111111111111111111111111", "positions_angstrom": [[1.456, 5.744, 12.156], [6.561, 8.43, 10.32], [4.047, 8.462, 11.804], [6.634, 8.382, 7.377], [1.74, 0.903, 13.507], [3.826, 2.789, 8.692], [7.69, 9.036, 11.324], [9.465, 2.589, 8.144], [0.504, 2.255, 7.681], [10.091, 8.674, 12.598], [2.803, 9.49, 11.924], [0.215, 10.23, 7.638], [5.129, 9.048, 10.766], [9.564, 5.928, 5.957], [7.956, 2.345, 13.148], [0.152, 10.073, 6.003], [5.02, 4.256, 10.765], [6.464, 6.783, 10.405], [8.408, 1.641, 5.708], [4.251, 2.934, 7.152], [5.741, 6.997, 7.378], [0.722, 2.958, 14.984], [5.97, 5.375, 7.299], [7.142, 5.053, 6.236], [9.578, 0.492, 11.565], [5.689, 0.572, 5.97], [8.088, 7.968, 6.833], [10.138, 7.206, 8.268], [10.355, 1.684, 10.794], [3.653, 6.968, 11.373], [6.401, 5.135, 10.331], [8.391, 1.663, 7.342], [3.616, 3.719, 10.049], [6.766, 9.087, 8.819], [2.854, 0.858, 6.015], [1.548, 0.157, 5.343], [4.211, 0.313, 5.3], [1.12, 1.007, 9.911], [10.402, 7.451, 9.794], [4.929, 5.783, 13.84], [7.38, 4.338, 11.325], [9.947, 8.992, 10.012], [2.902, 2.812, 11.141], [4.683, 4.481, 6.853], [9.266, 9.415, 11.402], [4.952, 7.293, 14.427], [6.411, 7.598, 15.097], [9.308, 2.312, 9.716], [3.076, 2.492, 6.09], [4.405, 4.432, 14.634], [1.494, 7.35, 10.05], [6.43, 4.784, 8.735], [9.599, 6.469, 10.781], [9.149, 4.119, 7.748], [7.9, 6.877, 14.899], [2.651, 0.53, 7.626], [4.767, 8.388, 13.256], [9.586, 7.378, 6.734], [9.504, 0.503, 5.309], [8.792, 3.213, 5.309], [6.974, 1.133, 5.119], [2.729, 5.054, 9.81], [6.045, 9.573, 6.464], [0.861, 1.383, 14.812], [5.433, 1.809, 7.006], [8.686, 4.574, 6.254], [0.191, 2.848, 11.83], [8.305, 1.516, 14.502], [2.305, 6.223, 10.873], [1.196, 0.878, 8.259], [7.069, 0.464, 14.732], [10.424, 8.464, 5.837], [8.167, 2.237, 19.954], [10.156, 4.774, 17.623], [4.764, 4.787, 16.198], [8.238, 6.263, 18.248], [10.001, 0.803, 21.841], [2.946, 3.617, 19.516], [4.743, 7.444, 19.774], [3.08, -0.337, 18.021], [4.696, 0.913, 18.416], [9.99, 3.474, 19.498], [10.123, 8.83, 19.49], [6.492, 8.794, 19.478], [6.501, 4.582, 23.229], [1.243, 2.223, 19.967], [4.752, 8.534, 23.594], [4.854, 2.182, 19.986], [4.752, 7.166, 22.123], [5.606, 3.241, 14.467], [2.996, 3.331, 21.643], [6.5, 6.049, 21.835], [10.004, 3.331, 21.646], [10.0, 4.58, 23.232], [2.998, 0.802, 21.838], [8.111, 0.979, 18.15], [4.748, 3.284, 23.594], [1.253, 8.53, 23.595], [8.314, 2.711, 15.692], [10.0, 6.05, 21.839], [8.369, 9.951, 19.472], [1.252, 3.283, 23.606], [1.25, 0.473, 23.656], [8.25, 0.477, 23.655], [4.744, 9.993, 19.859], [8.247, 5.728, 23.653], [6.508, 3.329, 21.646], [4.752, 0.475, 23.648], [1.125, 4.726, 19.826], [4.751, 1.916, 22.122], [6.508, 8.579, 21.64], [1.298, 0.883, 18.298], [1.25, 7.165, 22.12], [1.249, 5.727, 23.653], [8.251, 7.167, 22.121], [1.196, 6.13, 18.395], [6.407, 2.38, 17.824], [1.317, 10.039, 19.938], [8.798, 7.993, 15.597], [1.293, 7.421, 20.002], [10.0, 9.827, 23.226], [3.006, 8.79, 19.577], [6.312, -0.241, 17.903], [4.885, 1.364, 12.554], [3.002, 6.051, 21.839], [6.503, 9.83, 23.225], [10.003, 8.579, 21.639], [0.353, 9.624, 17.774], [6.494, 3.643, 19.57], [8.164, 7.423, 19.973], [1.25, 1.918, 22.13], [8.252, 1.92, 22.128], [3.0, 9.826, 23.225], [8.256, 3.285, 23.604], [8.124, 6.572, 13.369], [4.713, 4.678, 19.652], [2.999, 4.579, 23.23], [6.504, 0.801, 21.835], [6.774, 7.661, 17.822], [4.752, 5.727, 23.656], [8.254, 8.533, 23.596], [2.775, 9.112, 16.22], [3.0, 8.578, 21.638], [9.99, 7.281, 18.128], [6.606, 3.897, 16.295], [9.815, 0.795, 14.499], [6.536, 5.019, 17.994], [1.273, 9.449, 13.191], [5.214, 1.069, 14.459], [10.021, 4.816, 13.74], [8.001, 5.511, 15.88], [8.624, -0.057, 16.665], [7.15, 9.21, 16.244], [4.228, -0.076, 15.661], [8.352, 4.738, 19.628], [3.066, 1.078, 11.949], [9.993, 1.952, 18.102], [8.985, 3.788, 12.306], [3.899, 7.554, 15.599], [1.363, 3.974, 13.133], [3.06, 3.883, 14.074], [3.036, 2.174, 18.1], [9.79, 4.165, 15.63], [1.281, 8.766, 14.991], [10.102, 9.395, 15.95], [6.176, 2.987, 12.352], [9.998, 6.591, 12.688], [1.451, 0.684, 16.14], [4.612, 5.999, 18.066], [2.837, 5.027, 18.009], [2.659, 7.646, 17.85]]}, "run_times": ["melt and quench of 2 cells with the learned potential PET-MAD, 64 runs (171 atoms): 2,186 to 6,576 s each on 4 vCPUs (AMD EPYC, Intel Xeon).", "r²SCAN relaxation, 127 runs (171 atoms): 106 to 808 s each on 16 vCPUs (AMD EPYC, Intel Xeon).", "HSE06 single point, 4 runs (171 atoms): 643 to 748 s each on 16 vCPUs (AMD EPYC)."]}